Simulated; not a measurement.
{"formula": "Sc8OS3", "space_group": "R-3m", "property": "magnetic ground state among collinear orders", "method": {"name": "r²SCAN", "program": "dft", "known_error": "On metals with no moment on V to Ni or in an f shell in our tests, it told rightly whether a magnet has a net moment or is an antiferromagnet in 4 of 7, gave moments to 7 of 18 that have no magnetic order, and made weak magnets' moments several times too large. Its competing phases and elements may have used any of our builds. Put on one zero, their energies agreed within 0.13 meV per atom in nine of ten, but about one magnetic run in fifty ended in another state."}, "notes": ["The moments are spins alone, and a site's is that within a sphere whose radius is about 0.4 of its atom's shortest bond.", "A label such as Sc1 counts that element's sites, in the structure's order."], "caution": "Some of these results are doubtful; see the notes after them.", "structure": {"cell": {"a": 6.979, "c": 16.581}, "sites": [["Sc", "6c", 0, 0, 0.2453], ["Sc", "18h", 0.1514, 0.8486, 0.0837], ["O", "3a", 0, 0, 0], ["S", "9e", 0.5, 0, 0]], "relaxed_in": "r²SCAN", "starting_structure": "a calculated one from the Alexandria database"}, "values": {"magnetic_order": "ferromagnetic", "kind_of_order_is_decided_in_this_method": false, "net_moment_μB_per_formula_unit": 0.85, "magnetisation_T": 0.042, "site_moments_μB": {"Sc1": [0.14, -0.01], "Sc2": [0.06, 0.01]}, "spin_polarisation_at_fermi_level_percent": -19, "list_of_orders": [{"order": "parallel spins", "energy_meV_per_magnetic_atom": -2.5}, {"order": "no moments", "energy_meV_per_magnetic_atom": 13.0}]}, "ground_state": {"method": "r²SCAN", "program": "dft", "energy_above_hull_meV_per_atom": 95}, "notes_on_the_results": {"notes": ["By their coarse meshes of k-points, the list's energies can be several meV off.", "The polarisation is averaged over about 0.1 eV, and is negative since it favours the minority spin.", "The magnetic order is undecided, since a rougher run with opposed spins, which are slight within the atomic spheres, ended near or below parallel spins and wasn't followed up. The values are for the lowest of the other states. DFT often gives a metal weak moments that the real one lacks, so this one's may not be real.", "This is the lowest state, but for one that is told of below, found from seven collinear starts. The list's distances and energies, per magnetic atom, are from rougher runs with fewer k-points, on the structure relaxed from parallel spins. With the full k-points, and relaxed only where that promised a gain, the best other state lies 18.3 meV per magnetic atom higher. Most of the moment lies outside the spheres of the atoms that count as magnetic, so these energies aren't couplings between those atoms' spins. One rougher run, whose opposed spins are slight within the atomic spheres, ended 4.6 meV per magnetic atom below parallel spins, and isn't counted among the other states. So parallel spins may lead by less or not at all. The atoms that count as magnetic here are 1/8 of the Sc."]}}